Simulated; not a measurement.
{"formula": "CuC5NH3I4", "space_group": "P-1", "property": "relaxed structure and formation energy", "method": {"name": "r²SCAN+rVV10", "program": "dft", "known_error": "On molecular and organic crystals with hydrogen in our tests, none with a Hubbard U, it put 14 formation energies 0.1 eV per atom below their measured enthalpies, and made volumes 5% too small, on average. Its competing phases and elements may have used one too. Put on one zero, their energies agreed within 0.13 meV per atom in nine of ten, but about one magnetic run in fifty ended in another state."}, "notes": ["The values with spin–orbit coupling rest on a further run, with no atom moved. All the others leave it out.", "The hull is built from a list of measured and predicted phases of these elements, in the same method. Most of those were relaxed by a learned potential and then loosely by DFT, which in a few left the potential's cell as it was.", "In our tests the cohesive energies of 22 transition metals missed by 0.4 eV per atom on average, and a compound carries its elements' errors in proportion.", "The formation energy leaves out zero-point energy, which matters with so much hydrogen.", "An organic compound can lie far above the hull and still keep, since its bonds change only over high barriers.", "A label such as C1 counts that element's sites, in the structure's order.", "The formation energy is relative to fcc Cu, graphite, N₂ molecules, H₂ molecules and solid I₂.", "Our list of phases has no other structure of this formula, so none was compared.", "r²SCAN binds monovalent Cu in halides too weakly against divalent Cu and the metal, by 0.3 to 0.5 eV for each Cu atom in our tests against measurement. So it makes the real CuCl, CuBr and CuI unstable, and halides with less Cu too stable.", "r²SCAN+rVV10 puts Cu's and Ag's filled d levels too high, so such a compound's gap is typically 0.6 to 1.1 eV too narrow, and can close."], "values": {"formation_energy_eV_per_atom": 0.079, "energy_above_hull_meV_per_atom": 282, "cohesive_energy_eV_per_atom": 4.23, "band_gap_eV": 1.22, "gap_is_direct": false, "least_direct_gap_eV": 1.29, "density_g_per_cm3": 3.94, "volume_Å3_per_atom": 19.51, "magnetic_order": "none", "formation_energy_with_spin_orbit_eV_per_atom": 0.084, "band_gap_with_spin_orbit_eV": 1.17, "least_direct_gap_with_spin_orbit_eV": 1.26, "dimensions_of_bonding": 1, "is_polar": false, "nearest_neighbours_Å": {"C–H": 1.08, "C–N": 1.34, "C–C": 1.39, "Cu–N": 2.02, "C–I": 2.09, "Cu–I": 2.58, "I–I": 2.76}, "neighbours": {"Cu": "1 N at 2.02 Å, 3 I (1 at 2.58 and 2 at 2.65 Å) and 2 Cu at 2.69 and 2.76 Å [CuNI₃ tetrahedron, angles 103 to 118°]", "C1 and C5": "1 H at 1.08 Å, 1 N at 1.34 Å and 1 C at 1.39 Å (N–C–C 122°)", "C2 and C4": "2 C at 1.39 Å (120° apart) and 1 I at 2.09 to 2.10 Å", "C3": "1 H at 1.08 Å and 2 C at 1.39 Å (C–C–C 117°)", "N": "2 C at 1.34 Å (119° apart) and 1 Cu at 2.02 Å", "H1, H2 and H3": "1 C at 1.08 Å", "I1": "1 I at 2.76 Å", "I2 and I4": "1 C at 2.09 to 2.10 Å", "I3": "3 Cu (1 at 2.58 and 2 at 2.65 Å)"}, "shortest_distances_of_other_pairs_Å": {"Cu–C": 2.93}, "lowest_mixture_of_other_formulas": [{"formula": "NH4I3", "space_group": "Pnma", "share_of_atoms": 0.429, "formation_energy_eV_per_atom": -0.387, "structure_is_from": "the Materials Project"}, {"formula": "C", "share_of_atoms": 0.357}, {"formula": "Cu3I4", "space_group": "P-43m", "share_of_atoms": 0.167, "formation_energy_eV_per_atom": -0.217, "structure_is_from": "OQMD"}, {"formula": "I2", "share_of_atoms": 0.03}, {"formula": "N2", "space_group": "P4_2/mnm", "share_of_atoms": 0.018, "formation_energy_eV_per_atom": -0.047, "structure_is_from": "the Materials Project"}], "energy_above_that_mixture_meV_per_atom": 282}, "measured": ["Measured at 223 K: a = 4.215 Å, b = 11.254 Å, c = 12.196 Å, α = 80.34°, β = 88.44° and γ = 83.10° (Lu and Babb, Inorganic Chemistry, 2002; COD 4317751). The relaxed volume is 3.5% smaller. In the measured cell, the relaxed fractional coordinates put every atom but H within 0.09 Å of its measured place, and every H within 0.23 Å. A measured place of H is often rough, above all where it was found with X-rays, which hardly see H and put it too near the atom that it is bonded to.", "Measured: volume 20.22 Å³/atom (223 K, diffraction)."], "structure": {"cell": {"a": 4.148, "b": 11.149, "c": 12.092, "alpha": 79.71, "beta": 88.71, "gamma": 83.25}, "sites": [["Cu", "2i", 0.2309, 0.0809, 0.4828], ["C", "2i", 0.0134, 0.335, 0.3769], ["C", "2i", 0.0302, 0.5624, 0.7074], ["C", "2i", 0.1011, 0.4331, 0.1866], ["C", "2i", 0.2788, 0.324, 0.1705], ["C", "2i", 0.3204, 0.2248, 0.2586], ["N", "2i", 0.1861, 0.2303, 0.3598], ["H", "2i", 0.0657, 0.5115, 0.119], ["H", "2i", 0.091, 0.6646, 0.5402], ["H", "2i", 0.46, 0.139, 0.2481], ["I", "2i", 0.0706, 0.9701, 0.1134], ["I", "2i", 0.2884, 0.4, 0.6721], ["I", "2i", 0.2878, 0.8893, 0.388], ["I", "2i", 0.4727, 0.3031, 0.0133]], "relaxed_in": "r²SCAN+rVV10", "before_relaxation": {"source": "a measured one from the Crystallography Open Database", "space_group": "P-1", "cell": {"a": 4.215, "b": 11.254, "c": 12.196, "alpha": 80.34, "beta": 88.44, "gamma": 83.1}, "sites": [["Cu", "2i", 0.2238, 0.0882, 0.483], ["C", "2i", 0.006, 0.3408, 0.375], ["C", "2i", 0.0338, 0.559, 0.707], ["C", "2i", 0.0987, 0.4347, 0.1874], ["C", "2i", 0.2694, 0.3271, 0.1721], ["C", "2i", 0.309, 0.2301, 0.2583], ["N", "2i", 0.1761, 0.2359, 0.3587], ["H", "2i", 0.0718, 0.5015, 0.1294], ["H", "2i", 0.0887, 0.6544, 0.5549], ["H", "2i", 0.4325, 0.1581, 0.2463], ["I", "2i", 0.0668, 0.9701, 0.1102], ["I", "2i", 0.2881, 0.3969, 0.6734], ["I", "2i", 0.2917, 0.8924, 0.3883], ["I", "2i", 0.4666, 0.3038, 0.0157]]}}, "notes_on_the_results": {"notes": ["DFT reaches this structure both by itself and after a learned potential has taken the relaxation's first steps. No distortion of lower symmetry was looked for, except any that an order of spins or orbitals brings, so the crystal may be unstable against one.", "Through its 1 N and 3 I, Cu shares edges with 2 Cu, and corners with 2 Cu (Cu–I–Cu 103°). That count leaves out C.", "The strongest bonds, judged by their lengths, form chains and separate I₂ groups, and the shortest contact between those is H–H at 3.00 Å. That joins two of one kind of part, and not parts of different kinds. Between atoms other than H it is I–I at 3.39 Å.", "No lower state came from starting with parallel or opposed spins.", "The band gap is indirect, from the zone-boundary point k = (0, 0.5, 0.5) to the zone-boundary point k = (0.5, 0, 0). The least direct gap lies at the zone-boundary point k = (0, 0.5, 0.5). Here k is in the reciprocal axes of the conventional cell."]}, "run_times": {"relaxation_and_ground_state": ["The learned potential PET-MAD, first guess at the structure, which DFT may not use (28 atoms): 21 s on 4 vCPUs (AMD EPYC).", "r²SCAN+rVV10 single point, 5 runs (28 atoms): from 7 s (16 k-points, light settings) to 19 s (20 k-points, spin-polarised) on 16 vCPUs (AMD EPYC), summing to 68 s.", "r²SCAN+rVV10 relaxation, 3 runs (28 atoms): from 22 s (12 k-points, 9 steps) to 36 s (20 k-points, 13 steps) on 16 vCPUs (AMD EPYC), summing to 82 s.", "r²SCAN+rVV10 single point with band energies, 2 runs (28 atoms, 20 k-points): 23 s (bands at 75 k-points) and 26 s (bands at 93 k-points) on 16 vCPUs (AMD EPYC).", "r²SCAN+rVV10+SOC single point with band energies (28 atoms, 16 k-points, bands at 11 k-points): 27 s on 16 vCPUs (AMD EPYC).", "Together these used 62 vCPU-minutes."]}}